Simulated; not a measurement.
{"formula": "HgCd2Se3", "space_group": "Cc", "property": "band gap under pressure", "method": {"name": "r²SCAN+rVV10, from cells of slightly less and more volume with the shape and atoms relaxed, at 0 K", "program": "dft", "known_error": "In our tests of r²SCAN on nine mostly stiff crystals without moments, the gap's dE/d ln V was on average 1.0 eV from the measured one and its dE/dP 7 meV per GPa, though a soft crystal's error per GPa can be many times that."}, "notes": ["The slopes leave out spin–orbit coupling, which can change them.", "The remaining notes are on the crystal's structure and ground state.", "With spin–orbit coupling a gap in r²SCAN+rVV10 is usually too narrow, so it needn't be nearer the real one than the gap without."], "caution": "The crystal's structure or ground state is in some doubt; see the notes after the results.", "structure": {"cell": {"a": 7.488, "b": 12.97, "c": 7.495, "beta": 109.52}, "sites": [["Hg", "4a", 0, 0.0839, 0], ["Cd", "4a", 0.0005, 0.25, 0.5007], ["Cd", "4a", 0.4986, 0.083, 0.5007], ["Se", "4a", 0.3732, 0.4159, 0.1234], ["Se", "4a", 0.3744, 0.2486, 0.627], ["Se", "4a", 0.3773, 0.0836, 0.127]], "relaxed_in": "r²SCAN+rVV10", "starting_structure": "a calculated one from the Alexandria database"}, "values": {"gap_slope_with_pressure_meV_per_GPa": 34.9, "gap_slope_with_log_volume_eV": -1.88, "least_direct_gap_slope_with_log_volume_eV": -1.88, "hydrostatic_bulk_modulus_GPa": 53.9}, "ground_state": {"method": "r²SCAN+rVV10", "program": "dft", "energy_above_hull_meV_per_atom": 12, "band_gap_eV": 0.43, "band_gap_with_spin_orbit_eV": 0.33, "magnetic_order": "none"}, "notes_on_the_results": {"notes": ["With 2% less and more volume (steps of 0.02 in ln V), and the shape and atoms relaxed, the pressure changes by +1.13 and −1.03 GPa, which is a bulk modulus of 53.9 GPa. Each 1% of volume changes a by 0.33%, b by 0.34% and c by 0.33%, and the angles too.", "The r²SCAN+rVV10 gap changes by +37 meV when squeezed and by −38 meV when stretched, so dE/d ln V is −1.88 eV and dE/dP is 34.9 meV per GPa.", "The gap stays direct, so the least direct gap has nearly the same slope.", "The remaining notes are on the crystal's structure and ground state.", "In r²SCAN+rVV10, a gap as narrow as this crystal's is often half the real one, or less."]}, "run_times": {"this_property": ["r²SCAN+rVV10 relaxation in a fixed cell, 5 runs (12 atoms, 5×5×5 k-mesh): from 71 s (3 steps) to 5.0 min (4 steps) on 4 vCPUs, summing to 13 min.", "r²SCAN+rVV10 relaxation in a fixed cell, 2 runs (12 atoms, 5×5×5 k-mesh, 2 steps): 26 to 41 s each on 16 vCPUs (AMD EPYC).", "r²SCAN+rVV10 single point with band energies, 3 runs (12 atoms): from 14 s (4×4×4 k-mesh, bands at 24 k-points) to 23 s (84 k-points, bands at 56 k-points) on 16 vCPUs (AMD EPYC), summing to 55 s.", "Together these used 83 vCPU-minutes."]}}